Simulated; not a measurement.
{"title": "SnCl₃* + H* → SnCl₂* + HCl(g), at neighbouring atoms of two dimers in one row (Si–SnCl₃ and Si–H) on otherwise H-covered Si(001)-2×1", "sort": "elimination from an adsorbed fragment", "process": "epitaxy on Si from the vapour, or its doping, pretreatment or contamination", "equation": "SnCl₃* + H* → SnCl₂* + HCl(g)", "surface": "H-covered Si(001)-2×1: rows of dimers, eight to a cell. Each dangling bond bears H, except at the reacting site. The site is neighbouring atoms of two dimers in one row (Si and Si), of which the first bears SnCl₃ and the second H. In the equation, * marks a group on the surface.", "series": [{"series": "elimination from an adsorbed fragment, as the reaction changes (crystal: Si; face: (001)-2×1; cover of the other sites: H; site: neighbouring atoms of two dimers in one row)", "what_changes": "the reaction", "here": "SnCl₃* + H* → SnCl₂* + HCl(g), at neighbouring atoms of two dimers in one row (Si–SnCl₃ and Si–H)"}, {"series": "elimination from an adsorbed fragment, as the site changes (reaction: SnCl₃* + H* → SnCl₂* + HCl(g); crystal: Si; face: (001)-2×1; cover of the other sites: H)", "what_changes": "the site", "here": "at neighbouring atoms of two dimers in one row (Si–SnCl₃ and Si–H)"}, {"series": "elimination from an adsorbed fragment, as the crystal changes (reaction: SnCl₃* + H* → SnCl₂* + HCl(g); face: (001)-2×1; cover of the other sites: H; site: neighbouring atoms of two dimers in one row)", "what_changes": "the crystal", "here": "Si, at neighbouring atoms of two dimers in one row (Si–SnCl₃ and Si–H)"}, {"series": "elimination from an adsorbed fragment, as the site's atoms change (reaction: SnCl₃* + H* → SnCl₂* + HCl(g); crystal: Si; face: (001)-2×1; cover of the other sites: H; site: neighbouring atoms of two dimers in one row)", "what_changes": "the site's atoms", "here": "at neighbouring atoms of two dimers in one row (Si–SnCl₃ and Si–H)"}], "method": {"slab": "The slab has 7 atomic layers, and was built at the bulk's r²SCAN+rVV10 lattice constants. Its lowest two layers are held, as is the underside's ending of H. The top's reconstruction and cover were chosen, and weren't tested against others. For this record DFT relaxed all but the 64 held atoms of the slab's 163 (SnSi₁₁₂H₄₇Cl₃), in a periodic cell of 15.37 by 15.37 Å at 90° (2.36 nm²) that is 25 Å high. Any DFT that went into making the slab beforehand, as for its lattice constants, was done in our DFT code, another plane-wave PAW code.", "dft": "Plane-wave PAW DFT in VASP 6.6.1, with a cutoff of 500 eV, the single k-point (0.25, 0.25), Gaussian smearing of 0.02 eV and a dipole correction. Each gas is one molecule in a box, at the same cutoff. The PAW datasets are VASP's Cl_h, H_GW, Si and Sn_d, whose projectors are applied in real space on slabs. Structures were converged on r²SCAN+rVV10's own forces, to 0.03 eV/Å unless a doubt says otherwise, by our optimiser, in which a learned potential only chooses the next point, or for some of this step's minima by a preconditioned L-BFGS on DFT's forces alone. Each energy is then a single point from a fresh start, with its total moment held at a whole number. Where a closed shell on a slab had orbitals that polarise easily, or a narrow gap, a start with opposed moments was tried too, and a triplet if that won, if the gap was narrow or, in r²SCAN+rVV10, if one atom had filled and empty levels close together. A molecule with a small gap was tried at other total moments. Other methods began from r²SCAN+rVV10's moments, and on a slab kept an open shell's total. The lowest state is given, and that search can miss a lower one. The values in HSE06-D3(BJ), rev-vdW-DF2 and RPBE are such single points on r²SCAN+rVV10's structures, and not those methods' own minima or saddles. RPBE has no dispersion term, so can put a state that dispersion binds, as it does a large adsorbed molecule, far too high. Short launches in RPBE start each run, seed its spins, and print the charges of r²SCAN+rVV10's orbitals, which they then hold still. Their energies and forces, of which VASP can warn, aren't used.", "search": "Paths were searched with the potential PET-MAD (PET-MAD-S 1.6, learned from r²SCAN without spin), with D3(BJ) added. From 6 choices of reacting atoms it relaxed 284 poses with the bonds half made, tried to climb from 9 of them to saddles, and drove the bonds from 30 other starts, and found 38 paths, repeats included. The choices were of these sorts: the group's Cl leaves with the other site's H; the group's Cl leaves with the other site's H, and its Sn atom bonds to that site. 2 of the lowest paths were then tried in DFT. The record gives one that runs downhill from the gas if there is one, and otherwise the lowest, preferring those without side reactions. Each saddle has a negative curvature in DFT, and was followed down on both sides. A lower path, or another reaction altogether, may exist.", "zero_point_terms": "They are harmonic, from the vibrations of 11 atoms at and around the reacting bonds, with all the others held. Each is for r²SCAN+rVV10's own states, and needn't suit a method whose value is between others. DFT's are from central differences of 0.03 Å, which soften the turning of an X–H, so that a free H₂'s or HF's reads up to about 200i cm⁻¹. "}, "known_errors": ["This sort of step hasn't been checked against measurements. Where 17 of our saddles' energies from the gas were set against experiments, mostly for small molecules on silicon and metals, r²SCAN+rVV10 was off by 0.38 eV on average (70% of their mean size), and too low in 16. On the same structures the error was 0.30 eV (55%) in rev-vdW-DF2, 0.28 eV (51%) in RPBE. These checks, and any counts of repeated searches, are from calculations in our DFT code, another code. On our DFT code's structures for 81 cases, VASP's barriers and energies differed from that code's by a mean 0.016 eV in r²SCAN+rVV10 (1.4% of their mean size), by 0.009 eV or less in HSE06-D3(BJ) and RPBE (under 1%), and by 0.031 eV in rev-vdW-DF2 (3%). In the 38 quickest of 64 cases that were repeated whole, r²SCAN+rVV10's values differed by a median 0.013 eV (1%). But three of those searches ended with another path or site, and had values up to fourfold, or 1.5 eV, apart.", "In 94 random steps of this kind, a second search with two to four times the tries found a path more than 0.1 eV lower, or one with no barrier, in 6, where barriers averaged 1.0 eV. Six slower ones hadn't ended, and neither search can find a mechanism that wasn't among its routes.", "In our DFT code, a finer k-mesh moved barriers and reaction energies by under 0.01 eV on average (under 1%), and by 0.17 eV at most.", "Energies are electronic ones, extrapolated to no smearing, with no zero-point, thermal or entropy terms and no spin–orbit coupling. They hold for this slab and coverage, and the slab's size wasn't varied for this case."], "doubts": ["Some of these results are doubtful; see the notes after them."], "reacting_bonds": {"site_and_mechanism": "the group's Cl leaves with the other site's H", "bonds_to_form": ["Cl163–H159"], "bonds_to_break": ["Sn160–Cl163", "Si15–H159"]}, "outcome": "One saddle was found on the path. The path's largest rise is from the surface before the step to the products apart.", "values": [{"quantity": "barrier", "definition": "The energy of the saddle less that of the surface before the step.", "eV": {"r²SCAN+rVV10": 2.3, "HSE06-D3(BJ)": 2.33, "rev-vdW-DF2": 1.97, "RPBE": 2.05}, "agreement": "The slab's 3 methods with dispersion span 0.36 eV, or 16% of r²SCAN+rVV10's value.", "zero_point_term_to_add_eV": {"r²SCAN+rVV10": -0.12}}, {"quantity": "reverse barrier", "definition": "The energy of the saddle less that of the path's end.", "eV": {"r²SCAN+rVV10": 0.04, "HSE06-D3(BJ)": 0.1, "rev-vdW-DF2": -0.04, "RPBE": -0.06}, "agreement": "The slab's 3 methods with dispersion disagree on the sign, and span 0.14 eV. RPBE, without dispersion, has the opposite sign to r²SCAN+rVV10.", "zero_point_term_to_add_eV": {"r²SCAN+rVV10": -0.06}}, {"quantity": "largest rise", "definition": "Each method's own largest rise from one state to a later one, between the reactants and the products, among the states that it calculated. In r²SCAN+rVV10 it's from the surface before the step to the products apart.", "eV": {"r²SCAN+rVV10": 2.5, "HSE06-D3(BJ)": 2.52, "rev-vdW-DF2": 2.24, "RPBE": 2.11}, "agreement": "The slab's 3 methods with dispersion span 0.28 eV, or 11% of r²SCAN+rVV10's value.", "zero_point_term_to_add_eV": {"r²SCAN+rVV10": -0.08}}, {"quantity": "reaction energy", "definition": "The energy of the products apart less that of the surface before the step. It's negative where the step releases energy. The surface after was relaxed from this path's end, and may not be in its lowest form.", "eV": {"r²SCAN+rVV10": 2.5, "HSE06-D3(BJ)": 2.52, "rev-vdW-DF2": 2.24, "RPBE": 1.99}, "agreement": "The slab's 3 methods with dispersion agree on the sign, and span 0.28 eV, or 11% of r²SCAN+rVV10's value. RPBE, without dispersion, has the same sign as r²SCAN+rVV10.", "zero_point_term_to_add_eV": {"r²SCAN+rVV10": -0.08}}, {"quantity": "reaction energy to the lowest product found"}, {"quantity": "reaction energy before anything leaves", "definition": "The energy of the path's end less that of the surface before the step.", "eV": {"r²SCAN+rVV10": 2.26, "HSE06-D3(BJ)": 2.23, "rev-vdW-DF2": 2.0, "RPBE": 2.11}, "agreement": "The slab's 3 methods with dispersion agree on the sign, and span 0.26 eV, or 12% of r²SCAN+rVV10's value. RPBE, without dispersion, has the same sign as r²SCAN+rVV10.", "zero_point_term_to_add_eV": {"r²SCAN+rVV10": -0.07}}, {"quantity": "desorption energy of what leaves", "definition": "The energy of the products apart less that of the path's end. It includes the surface's relaxation afterwards, and no barrier to it was searched for.", "eV": {"r²SCAN+rVV10": 0.24, "HSE06-D3(BJ)": 0.29, "rev-vdW-DF2": 0.23, "RPBE": -0.12}, "agreement": "The slab's 3 methods with dispersion agree on the sign, and span 0.06 eV, or 25% of r²SCAN+rVV10's value. RPBE, without dispersion, has the opposite sign to r²SCAN+rVV10.", "zero_point_term_to_add_eV": {"r²SCAN+rVV10": -0.01}}], "rate_constants": {"about": "log₁₀ of rates in s⁻¹ over one saddle at one site, by harmonic transition-state theory. Each takes its method's energies, and r²SCAN+rVV10's quantum vibrations of the atoms that the zero-point terms cover, with those under 50 cm⁻¹ raised to that. The spread is that of the methods with dispersion. It isn't the whole error, since tunnelling, other paths, anharmonic motion and the other atoms' entropy are left out. None is given where a barrier is too low for the theory, or from a molecule that the method binds by under 3kT. They haven't been checked against measurements, and aren't rates of growth or etching.", "tables": [{"of": "From the surface before the step over the saddle. The products lie above this saddle, so the whole step can be far slower.", "rates": [{"celsius": 400, "log10_per_second": {"r²SCAN+rVV10": -2.7, "HSE06-D3(BJ)": -2.9, "rev-vdW-DF2": -0.2, "RPBE": -0.9}, "spread_in_decades": 2.7}, {"celsius": 600, "log10_per_second": {"r²SCAN+rVV10": 1.1, "HSE06-D3(BJ)": 0.9, "rev-vdW-DF2": 3.0, "RPBE": 2.5}, "spread_in_decades": 2.1}, {"celsius": 800, "log10_per_second": {"r²SCAN+rVV10": 3.5, "HSE06-D3(BJ)": 3.4, "rev-vdW-DF2": 5.1, "RPBE": 4.7}, "spread_in_decades": 1.7}, {"celsius": 1000, "log10_per_second": {"r²SCAN+rVV10": 5.2, "HSE06-D3(BJ)": 5.1, "rev-vdW-DF2": 6.5, "RPBE": 6.2}, "spread_in_decades": 1.4}]}, {"of": "Backwards from the path's end over the saddle. The molecule can desorb instead, so this doesn't rank gases by how readily they react.", "rates": [{"celsius": 400, "log10_per_second": {"r²SCAN+rVV10": null, "HSE06-D3(BJ)": 11.8, "rev-vdW-DF2": null, "RPBE": null}}, {"celsius": 600, "log10_per_second": {"r²SCAN+rVV10": null, "HSE06-D3(BJ)": 11.9, "rev-vdW-DF2": null, "RPBE": null}}, {"celsius": 800, "log10_per_second": {"r²SCAN+rVV10": null, "HSE06-D3(BJ)": 11.9, "rev-vdW-DF2": null, "RPBE": null}}]}]}, "notes": ["In rev-vdW-DF2 the atoms' moments differ much from r²SCAN+rVV10's in the saddle.", "HSE06-D3(BJ)'s exact exchange is on VASP's coarser grid (PRECFOCK = Fast). "], "states": {"about": "All of these are r²SCAN+rVV10's, unless a key names another method. An atom's number is its place in the cell, and a bonded neighbour is any atom within about 1.3 times the sum of the covalent radii, which at a saddle can be a mere contact. Energies count from the surface before the step, with any arriving gas far away. An imaginary wavenumber is from DFT's curvature along a direction that the optimiser's model gave, so its size is roughly a lower limit. Stiff vibrations are the harmonic ones above 1300 cm⁻¹, of the atoms around the reacting bonds alone. An atom's moment is that within its Voronoi cell. A slab's gap and edges are those of the whole thin slab at its k-points, surface states and underside included, so they aren't the material's own. Those points omit Γ, so they can overstate even the slab's gap, and serve only to compare states. Where a molecule has no bound empty level, its LUMO is a state of its box. The dipole is the whole cell's, and is positive where its positive end is on top. Bader's charges are left out where their basins were doubtful, and on a slab with covalent bonds between like atoms, where their signs can mislead. Hirshfeld's are on another scale, and are usually several times smaller. ", "in_order": [{"state": "the surface before the step", "is": "a minimum", "energy_eV": 0.0, "lengths_Å": {"Cl163–H159": 3.07, "Sn160–Cl163": 2.35, "Si15–H159": 1.49}, "stiff_vibrations_per_cm": [2161, 2181], "bonded_neighbours_Å": {"Si15": "H159 1.49, Si31 2.36, Si27 2.36, Si16 2.40", "H159": "Si15 1.49", "Sn160": "Cl162 2.33, Cl163 2.35, Cl161 2.35, Si11 2.58", "Cl163": "Sn160 2.35"}, "hirshfeld_charges_e": {"Si15": 0.07, "H159": -0.07, "Sn160": 0.43, "Cl163": -0.16}, "gap_eV": {"r²SCAN+rVV10": 1.95, "HSE06-D3(BJ)": 2.39}, "band_edges_from_the_vacuum_eV": {"r²SCAN+rVV10": {"highest_filled": -5.82, "lowest_empty": -3.87}, "HSE06-D3(BJ)": {"highest_filled": -6.08, "lowest_empty": -3.69}}, "dipole_e_Å": -0.37}, {"state": "the path's start", "is": "a minimum", "energy_eV": 0.01, "lengths_Å": {"Cl163–H159": 3.03, "Sn160–Cl163": 2.35, "Si15–H159": 1.49}}, {"state": "the saddle", "is": "a saddle", "energy_eV": 2.3, "lengths_Å": {"Cl163–H159": 1.42, "Sn160–Cl163": 3.18, "Si15–H159": 1.95}, "angles_deg": {"Sn160–Cl163–H159": 107, "Si15–H159–Cl163": 167}, "stiff_vibrations_per_cm": [2164], "bonded_neighbours_Å": {"Si15": "Si31 2.34, Si27 2.34, Si16 2.40", "H159": "Cl163 1.42", "Sn160": "Cl161 2.40, Cl162 2.40, Si11 2.68", "Cl163": "H159 1.42"}, "hirshfeld_charges_e": {"Si15": 0.03, "H159": 0.01, "Sn160": 0.35, "Cl163": -0.11}, "moments_muB": {"cell": 0.0, "Sn160": 0.35, "Si15": -0.27, "Si11": 0.16, "H159": -0.15}, "gap_eV": {"r²SCAN+rVV10": 0.77, "HSE06-D3(BJ)": 1.12}, "dipole_e_Å": -0.34}, {"state": "the path's end", "is": "a minimum", "energy_eV": 2.26, "lengths_Å": {"Cl163–H159": 1.33, "Sn160–Cl163": 3.49, "Si15–H159": 2.23}, "stiff_vibrations_per_cm": [2156, 2165], "bonded_neighbours_Å": {"Si15": "Si31 2.34, Si27 2.34, Si16 2.40", "H159": "Cl163 1.33", "Sn160": "Cl161 2.41, Cl162 2.41, Si11 2.69", "Cl163": "H159 1.33"}, "hirshfeld_charges_e": {"Si15": 0.03, "H159": 0.04, "Sn160": 0.33, "Cl163": -0.08}, "moments_muB": {"cell": 0.0, "Si15": -0.4, "Sn160": 0.39, "Si11": 0.21, "H159": -0.16}, "gap_eV": {"r²SCAN+rVV10": 0.8, "HSE06-D3(BJ)": 1.12}, "dipole_e_Å": -0.25}, {"state": "the surface after the step", "is": "a minimum", "stiff_vibrations_per_cm": [2163], "bonded_neighbours_Å": {"Si15": "Si27 2.33, Si31 2.34, Si16 2.40", "Sn160": "Cl162 2.41, Cl161 2.42, Si11 2.70"}, "hirshfeld_charges_e": {"Si15": 0.03, "Sn160": 0.31}, "moments_muB": {"cell": 0.0, "Si15": -0.57, "Sn160": 0.34, "Si11": 0.2}, "gap_eV": {"r²SCAN+rVV10": 0.57, "HSE06-D3(BJ)": 0.8}, "band_edges_from_the_vacuum_eV": {"r²SCAN+rVV10": {"highest_filled": -5.48, "lowest_empty": -4.91}, "HSE06-D3(BJ)": {"highest_filled": -5.59, "lowest_empty": -4.79}}, "dipole_e_Å": -0.2}, {"state": "the leaving gas", "is": "a molecule of HCl", "lengths_Å": {"Cl163–H159": 1.28}, "stiff_vibrations_per_cm": [2972], "bonded_neighbours_Å": {"H159": "Cl163 1.28", "Cl163": "H159 1.28"}, "hirshfeld_charges_e": {"H159": 0.11, "Cl163": -0.11}, "homo_lumo_gap_eV": {"r²SCAN+rVV10": 7.8, "HSE06-D3(BJ)": 8.31}}]}, "structures": {"about": "Positions in Å of the reacting groups and the atoms that hold them, with the vacuum along +z. The slab is periodic in its plane, so two bonded atoms may be printed a cell apart. The minima and saddles are r²SCAN+rVV10's.", "the path's start": "Si11 8.44 7.69 14.85; Si15 8.42 11.54 14.97; Si16 10.82 11.54 14.98; Si27 7.79 9.64 13.73; Si31 7.80 13.46 13.76; H159 7.89 11.54 16.36; Sn160 7.34 7.71 17.18; Cl161 5.93 5.88 17.57; Cl162 8.78 7.78 19.02; Cl163 5.90 9.54 17.47", "the saddle": "Si11 8.45 7.69 14.89; Si15 8.43 11.55 14.89; Si16 10.83 11.54 14.97; Si27 7.77 9.61 13.75; Si31 7.78 13.48 13.74; H159 7.52 11.04 16.53; Sn160 7.63 7.31 17.41; Cl161 5.75 5.84 17.16; Cl162 9.31 5.77 18.19; Cl163 6.86 10.39 17.60", "the path's end": "Si11 8.46 7.68 14.90; Si15 8.46 11.54 14.86; Si16 10.85 11.53 14.96; Si27 7.77 9.60 13.75; Si31 7.78 13.47 13.74; H159 7.13 10.98 16.56; Sn160 7.71 7.35 17.46; Cl161 5.82 5.89 17.12; Cl162 9.38 5.72 18.05; Cl163 6.23 10.51 17.43"}, "notes_on_the_results": {"doubts": ["On this path the group's Sn atom doesn't bond to the site that has lost its H. So the path's reaction energy, and any reverse barrier, are those of a form that lies well above the lowest product.", "This path's product lies 1.2 eV above the lowest that was found in r²SCAN+rVV10, so the rise to it is this path's alone, and the step's may be far lower."]}, "run_times": ["relaxations with the learned potential PET-MAD and D3(BJ) (163 atoms): 40 s on 8 vCPUs (AMD EPYC).", "search for the step's paths with the learned potential PET-MAD and D3(BJ), 2 runs (163 atoms): 2,720 to 6,065 s each on 16 vCPUs (AMD EPYC).", "r²SCAN+rVV10 relaxation in VASP, with the learned potential PET-MAD choosing the steps, 2 runs (161 to 163 atoms): 894 to 1,153 s each on 32 vCPUs (AMD EPYC).", "r²SCAN+rVV10 single point in VASP, after a rough start in RPBE, 8 runs (161 to 163 atoms): 563 to 5,308 s each on 32 vCPUs (AMD EPYC, Intel Xeon).", "r²SCAN+rVV10 search for saddles and their ends in VASP, with the learned potential PET-MAD choosing the steps, 2 runs (163 atoms): 52,250 to 86,830 s each on 32 vCPUs (AMD EPYC).", "search for the lowest product with the learned potential PET-MAD and D3(BJ) (163 atoms): 223 s on 16 vCPUs (Intel Xeon).", "r²SCAN+rVV10 relaxation of a molecule in VASP, with the learned potential PET-MAD choosing the steps (2 atoms): 55 s on 8 vCPUs (Intel Xeon).", "r²SCAN+rVV10 single point of a molecule in VASP, after a rough start in RPBE, 2 runs (2 atoms): 107 to 140 s each on 8 vCPUs (AMD EPYC).", "rev-vdW-DF2 single point of a molecule in VASP, after a rough start in RPBE, 2 runs (2 atoms): 29 s each on 8 vCPUs (AMD EPYC, Intel Xeon).", "RPBE single point of a molecule in VASP, after a rough start in RPBE, 2 runs (2 atoms): 13 to 19 s each on 8 vCPUs (AMD EPYC, Intel Xeon).", "HSE06-D3(BJ) single point of a molecule in VASP, after a rough start in RPBE, 2 runs (2 atoms): 18 to 22 s each on 8 vCPUs (AMD EPYC, Intel Xeon).", "rev-vdW-DF2 single point in VASP, after a rough start in RPBE, 5 runs (161 to 163 atoms): 387 to 2,480 s each on 16 vCPUs (AMD EPYC, Intel Xeon).", "RPBE single point in VASP, after a rough start in RPBE, 5 runs (161 to 163 atoms): 254 to 834 s each on 16 vCPUs (AMD EPYC, Intel Xeon).", "HSE06-D3(BJ) single point in VASP, after a rough start in RPBE, 5 runs (161 to 163 atoms): 2,758 to 8,970 s each on 32 vCPUs (AMD EPYC, Intel Xeon).", "r²SCAN+rVV10 force constants by finite differences in VASP, 5 runs (161 to 163 atoms): 6,575 to 28,493 s each on 32 vCPUs (AMD EPYC, Intel Xeon).", "r²SCAN+rVV10 force constants by finite differences in VASP, 2 runs (2 atoms): 184 to 240 s each on 8 vCPUs (AMD EPYC, Intel Xeon).", "r²SCAN+rVV10 relaxation in VASP, by a preconditioned L-BFGS (161 atoms): 2,154 s on 32 vCPUs (AMD EPYC).", "r²SCAN+rVV10 relaxation of a molecule in VASP, by a preconditioned L-BFGS (2 atoms): 67 s on 8 vCPUs (AMD EPYC)."]}